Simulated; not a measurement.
{"material": "amorphous SiO₂/largely crystalline HfO₂ with an oxide layer of 75% Ti and 25% Tb", "family": "dipole layers between amorphous silica and largely crystalline hafnia", "design": {"dopant": "Tb", "codopant": "Ti", "share": 75}, "added_cations_1e14_per_cm2": {"Tb": 1.81, "Ti": 5.44}, "method": "Learned potentials made this structure. NEP89 quenched the two films, and PET-MAD relaxed them, and then, with every mass set to 25 u, melted the middle of the stack at 5000 K, held it at 3200 K for 4.5 ps, cooled it to 1400 K in 9 ps and then to 100 K, and relaxed it. r²SCAN in our DFT code at 500 eV (PAW, Γ point, dipole correction) then relaxed it for up to 12 steps, towards 0.12 eV/Å. Atoms tagged 0 stayed where the potentials put them, and those tagged 2 moved as one body. The undoped stacks' and crystalline oxides' values were calculated beforehand in our DFT code, with the same PAW files. A threshold shift is the vacuum step of a blank, which is the same stack with a layer of HfO₂, less this stack's. The learned potential is poor for open 4f shells, so it melted Y in place of Tb, and only the DFT relaxation tells the two apart. There Tb is trivalent, with its 4f electrons held in the core, so their levels are left out of the gap.", "check_against_measurements": "This method missed its check: for six elements, differences between mean shifts were 0.32 V off, where 0.25 was allowed and predicting no change gives 0.44. That supports a large change's direction, and not its size. The other quantities are unchecked. No measured shift was compared for Tb. Measured with Ti alone, in other stacks: about +0.25 V for 1 nm of its oxide (Maeng et al., Applied Physics Letters 96, 082905, 2010).", "limits": "There is no silicon channel, gate metal or fixed charge, and the layer was put at the interface by hand. The potentials have no explicit long-range electrostatics. PET-MAD's energies favour large dipoles more than r²SCAN's do, so it probably exaggerates differences between layers. The slab's free faces can set its gap. The melt's height is fixed by an assumed volume for each oxide, which the added thickness mostly repeats.", "note": "This is one small glass. Its step scatters from glass to glass by 0.6 to 1.2 V, depending on the layer, so only the mean of many is a prediction. A state's shares are as our DFT code divides it among the atoms, and another division would give other shares.", "caution": "Some of these results are doubtful; see the notes after them.", "zero_of_the_shifts": "The blank only adds HfO₂ to HfO₂, which should shift nothing, yet its vacuum step lies 0.26 ± 0.05 V from that of the stack with no layer, for an unknown cause. So the zero of these shifts is unsure by about that much, and those from the blank were mostly more negative than the measured ones. This layer's mean shift is negative from the blank and positive from the stack with no layer, so the calculation doesn't show which way it moves a threshold.", "threshold_shift_of_all_cells_V": {"mean": -0.127, "standard_error": 0.06, "cells": 128, "mean_from_the_stack_with_no_layer": 0.138}, "r2SCAN": {"vacuum_step_hafnia_less_silica_eV": -0.983, "slab_gap_eV": 3.138, "highest_filled_state_shares": {"Si": 0.0, "O": 0.94, "Hf": 0.02, "Ti": 0.04, "Tb": 0.0}, "lowest_empty_state_shares": {"Si": 0.0, "O": 0.22, "Hf": 0.02, "Ti": 0.75, "Tb": 0.01}, "threshold_shift_V": -0.413, "largest_force_left_eV_per_angstrom": 0.104, "dopants": {"Tb": {"effective_coordination_number": 6.33, "oxygen_bond_angstrom": 2.32, "share_of_its_oxygens_on_Si": 0.36, "share_of_its_oxygens_on_Hf": 0.5}, "Ti": {"effective_coordination_number": 4.75, "oxygen_bond_angstrom": 1.903, "share_of_its_oxygens_on_Si": 0.21, "share_of_its_oxygens_on_Hf": 0.58}}, "Si_O_Si_bridges": 43, "oxygens_on_one_Si": 10, "O_O_bonds": 0}, "structure_from_the_learned_potentials": {"cell_angstrom": [10.5, 10.5, 29.0], "elements": "Si O O Si O O O O O O O O O O Si O O O O Si O Si O Si O O O Si O O Si O Si Si O O O O O Si O O Si Si Si Si Si O O O O O O Si Si O O O Si Si Si Si O O O O O O Si Si O O O O Hf O O Hf Hf O O Hf O O O O O Hf Hf O O Hf Hf O O Hf O O O O O Hf O O O Hf Hf Hf O O Hf O O O Hf O O O O O O O O Hf O Hf Hf Hf Hf O O O O O O O O Hf Hf Hf Hf O O O O O Ti O O Ti O Tb O O Ti Ti Ti O O O O Tb O O Ti O O", "tags": "10011111001101001000000010101101100110010001010000011001001111001111100122122122222111111222112121112121222112121222112211221121211122121222111111111111111111111111111", "positions_angstrom": [[5.629, 5.341, 10.092], [6.033, 1.217, 6.503], [3.886, 8.082, 8.819], [3.249, 3.419, 11.18], [3.422, 7.756, 11.923], [1.015, 6.461, 12.034], [0.771, 9.069, 15.201], [9.66, 4.429, 11.893], [4.447, 2.524, 8.23], [1.002, 2.716, 5.466], [9.392, 1.319, 12.669], [7.117, 4.87, 10.497], [8.086, 0.843, 8.189], [1.588, 7.974, 10.019], [3.244, 1.565, 8.759], [6.092, 9.52, 8.035], [1.816, 4.14, 11.173], [9.304, 9.105, 8.238], [6.905, 5.936, 6.232], [1.547, 9.244, 6.07], [5.449, 5.414, 8.482], [9.769, 4.477, 8.699], [0.288, 3.91, 7.598], [2.596, 6.413, 6.193], [7.772, 10.457, 10.542], [10.462, 9.365, 5.791], [10.074, 10.5, 10.383], [6.982, 0.121, 7.205], [3.621, 3.034, 12.716], [4.467, 4.348, 10.647], [2.14, 1.703, 6.081], [7.59, 3.104, 12.315], [4.984, 8.071, 11.588], [4.805, 9.402, 9.006], [7.857, 9.764, 6.137], [8.981, 3.388, 9.658], [5.845, 4.709, 14.678], [8.753, 5.523, 8.008], [1.642, 5.239, 5.595], [1.525, 9.697, 13.95], [5.622, 3.816, 6.33], [9.032, 7.354, 6.174], [8.516, 5.862, 6.444], [8.993, 0.113, 11.694], [4.952, 2.414, 6.679], [7.144, 9.331, 13.579], [9.152, 8.893, 6.602], [4.192, 6.049, 6.173], [2.104, 0.169, 5.529], [2.278, 7.878, 5.488], [9.487, 4.816, 5.584], [3.018, 2.068, 10.276], [0.421, 6.221, 16.053], [5.515, 5.344, 6.846], [2.284, 7.912, 8.57], [5.14, 9.363, 10.599], [2.138, 6.531, 7.748], [2.01, 1.713, 7.717], [8.844, 10.337, 9.267], [1.815, 7.825, 11.619], [0.547, 5.117, 11.262], [8.265, 3.896, 11.078], [3.814, 0.082, 8.597], [1.738, 9.137, 7.673], [0.109, 5.415, 9.737], [6.204, 2.97, 19.812], [5.548, 6.777, 10.827], [5.04, 3.049, 16.321], [7.589, 8.02, 16.482], [0.465, 4.179, 6.008], [3.65, 2.209, 5.731], [5.844, 8.442, 12.964], [7.271, 9.96, 23.468], [2.023, 2.948, 23.485], [7.598, 8.219, 19.465], [2.023, 9.953, 23.473], [4.466, 6.445, 23.534], [2.318, 8.194, 19.443], [5.895, 2.949, 21.994], [9.71, 2.952, 23.531], [7.27, 2.956, 23.461], [0.65, 9.954, 22.001], [9.712, 6.456, 23.525], [6.245, 4.778, 17.888], [8.704, 6.527, 19.393], [6.168, 9.866, 19.828], [3.43, 6.412, 19.65], [9.329, 3.04, 13.855], [7.576, 4.672, 19.341], [2.023, 6.456, 23.483], [4.466, 2.943, 23.529], [0.652, 2.955, 22.01], [2.343, 4.63, 19.384], [3.505, 2.974, 19.554], [10.035, 4.703, 21.716], [4.864, 10.042, 18.18], [2.059, 8.201, 21.521], [0.972, 1.116, 17.897], [3.402, 9.962, 19.666], [0.928, 2.945, 19.81], [7.307, 8.203, 21.516], [10.239, 6.288, 17.993], [10.034, 8.205, 21.71], [0.888, 6.351, 19.755], [2.062, 4.706, 21.528], [8.565, 8.204, 23.098], [3.315, 1.196, 23.106], [7.592, 1.229, 19.387], [0.974, 8.176, 17.885], [7.309, 4.711, 21.512], [2.334, 1.252, 19.399], [4.466, 9.946, 23.532], [1.035, 4.538, 17.78], [9.712, 9.954, 23.524], [8.562, 1.204, 23.095], [7.306, 1.204, 21.51], [3.688, 8.219, 17.886], [3.72, 4.752, 17.752], [10.034, 1.207, 21.711], [4.779, 1.197, 21.71], [0.884, 9.908, 19.856], [8.955, 4.624, 17.711], [4.784, 4.7, 21.719], [3.315, 8.195, 23.107], [8.724, 2.935, 19.542], [4.906, 6.426, 18.206], [8.562, 4.703, 23.098], [10.218, 9.985, 18.172], [5.896, 9.949, 21.999], [2.564, 3.234, 15.672], [6.183, 1.216, 17.984], [8.764, 4.94, 14.375], [2.059, 1.208, 21.522], [4.782, 8.197, 21.716], [4.612, 6.531, 16.192], [7.272, 6.455, 23.477], [10.253, 3.107, 15.918], [0.653, 6.454, 22.007], [5.901, 6.45, 22.004], [3.318, 4.697, 23.112], [10.139, 2.829, 17.999], [4.98, 9.83, 16.158], [8.973, 1.098, 17.801], [8.751, 9.888, 19.615], [7.72, 2.791, 15.102], [8.496, 9.385, 12.713], [2.391, 2.391, 14.08], [8.9, 8.399, 17.429], [6.354, 0.257, 13.737], [4.632, 10.157, 14.525], [7.458, 8.819, 15.091], [2.291, 7.608, 15.936], [6.43, 8.254, 17.698], [7.632, 6.468, 16.222], [4.952, 2.748, 18.081], [4.179, 4.804, 15.806], [7.517, 4.722, 15.585], [4.046, 1.318, 14.462], [2.637, 5.562, 15.016], [0.901, 3.603, 13.809], [6.191, 6.565, 19.855], [5.91, 2.569, 13.941], [1.187, 9.046, 12.475], [3.08, 9.14, 14.26], [1.052, 4.49, 15.585], [3.746, 1.219, 17.894], [1.504, 0.814, 13.852]]}, "structure_after_r2SCAN": {"cell_angstrom": [10.5, 10.5, 29.0], "elements": "Si O O Si O O O O O O O O O O Si O O O O Si O Si O Si O O O Si O O Si O Si Si O O O O O Si O O Si Si Si Si Si O O O O O O Si Si O O O Si Si Si Si O O O O O O Si Si O O O O Hf O O Hf Hf O O Hf O O O O O Hf Hf O O Hf Hf O O Hf O O O O O Hf O O O Hf Hf Hf O O Hf O O O Hf O O O O O O O O Hf O Hf Hf Hf Hf O O O O O O O O Hf Hf Hf Hf O O O O O Ti O O Ti O Tb O O Ti Ti Ti O O O O Tb O O Ti O O", "tags": "10011111001101001000000010101101100110010001010000011001001111001111100122122122222111111222112121112121222112121222112211221121211122121222111111111111111111111111111", "positions_angstrom": [[5.71, 5.252, 10.065], [6.033, 1.217, 6.503], [3.886, 8.082, 8.819], [3.34, 3.371, 11.137], [3.384, 7.698, 11.878], [1.026, 6.335, 12.028], [0.687, 9.096, 15.401], [9.75, 4.212, 11.803], [4.447, 2.524, 8.23], [1.002, 2.716, 5.466], [9.4, 0.911, 12.712], [7.194, 4.807, 10.512], [8.086, 0.843, 8.189], [1.566, 7.952, 10.022], [3.244, 1.565, 8.759], [6.092, 9.52, 8.035], [1.949, 4.156, 11.038], [9.304, 9.105, 8.238], [6.905, 5.936, 6.232], [1.547, 9.244, 6.07], [5.449, 5.414, 8.482], [9.769, 4.477, 8.699], [0.288, 3.91, 7.598], [2.596, 6.413, 6.193], [7.768, 10.379, 10.486], [10.462, 9.365, 5.791], [10.09, 10.414, 10.325], [6.982, 0.121, 7.205], [3.755, 2.942, 12.634], [4.582, 4.229, 10.586], [2.14, 1.703, 6.081], [7.693, 2.802, 12.115], [4.94, 7.952, 11.501], [4.805, 9.402, 9.006], [7.857, 9.764, 6.137], [8.992, 3.316, 9.549], [5.994, 4.333, 14.371], [8.753, 5.523, 8.008], [1.642, 5.239, 5.595], [1.423, 9.528, 14.041], [5.622, 3.816, 6.33], [9.032, 7.354, 6.174], [8.516, 5.862, 6.444], [9.011, -0.157, 11.612], [4.952, 2.414, 6.679], [7.245, 9.032, 13.378], [9.152, 8.893, 6.602], [4.192, 6.049, 6.173], [2.104, 0.169, 5.529], [2.278, 7.878, 5.488], [9.487, 4.816, 5.584], [3.033, 2.002, 10.286], [0.611, 5.91, 15.658], [5.515, 5.344, 6.846], [2.284, 7.912, 8.57], [5.142, 9.301, 10.604], [2.138, 6.531, 7.748], [2.01, 1.713, 7.717], [8.845, 10.326, 9.232], [1.758, 7.727, 11.618], [0.597, 4.999, 11.228], [8.327, 3.752, 11.003], [3.814, 0.082, 8.597], [1.738, 9.137, 7.673], [0.104, 5.389, 9.743], [6.439, 2.559, 19.34], [5.551, 6.688, 10.77], [5.225, 2.576, 15.901], [7.825, 7.627, 16.123], [0.465, 4.179, 6.008], [3.65, 2.209, 5.731], [5.795, 8.219, 12.912], [7.543, 9.498, 23.024], [2.295, 2.487, 23.042], [7.922, 7.806, 19.056], [2.295, 9.492, 23.03], [4.738, 5.984, 23.091], [2.607, 7.776, 19.049], [6.167, 2.487, 21.55], [9.982, 2.491, 23.088], [7.542, 2.494, 23.018], [0.922, 9.492, 21.558], [9.984, 5.994, 23.082], [6.574, 4.37, 17.355], [8.975, 6.075, 19.04], [6.476, 9.426, 19.425], [3.698, 5.962, 19.221], [9.508, 2.688, 13.732], [7.829, 4.228, 18.905], [2.295, 5.994, 23.04], [4.738, 2.482, 23.086], [0.924, 2.493, 21.567], [2.61, 4.185, 18.967], [3.756, 2.503, 19.133], [10.307, 4.242, 21.272], [5.155, 9.591, 17.804], [2.331, 7.74, 21.078], [1.275, 0.732, 17.426], [3.716, 9.527, 19.29], [1.195, 2.509, 19.37], [7.579, 7.741, 21.073], [10.488, 5.896, 17.645], [10.306, 7.743, 21.266], [1.157, 5.891, 19.379], [2.334, 4.244, 21.085], [8.837, 7.742, 22.655], [3.587, 0.734, 22.663], [7.902, 0.74, 18.926], [1.294, 7.652, 17.51], [7.581, 4.25, 21.069], [2.586, 0.777, 18.967], [4.738, 9.484, 23.088], [1.3, 4.188, 17.356], [9.984, 9.492, 23.081], [8.834, 0.742, 22.652], [7.578, 0.743, 21.066], [3.991, 7.795, 17.514], [4.045, 4.27, 17.39], [10.306, 0.745, 21.268], [5.051, 0.735, 21.266], [1.184, 9.48, 19.334], [9.212, 4.227, 17.308], [5.056, 4.238, 21.275], [3.587, 7.734, 22.664], [8.97, 2.48, 19.106], [5.174, 5.981, 17.802], [8.834, 4.242, 22.655], [10.578, 9.564, 17.498], [6.168, 9.488, 21.556], [2.754, 2.888, 15.413], [6.452, 0.756, 17.562], [8.969, 4.554, 14.257], [2.331, 0.747, 21.078], [5.054, 7.736, 21.273], [4.736, 6.122, 15.817], [7.544, 5.993, 23.034], [10.514, 2.68, 15.577], [0.925, 5.993, 21.563], [6.173, 5.988, 21.56], [3.59, 4.235, 22.668], [10.404, 2.395, 17.601], [5.176, 9.418, 15.746], [9.27, 0.668, 17.326], [9.061, 9.44, 19.076], [7.863, 2.42, 14.919], [8.522, 8.962, 12.404], [2.526, 2.082, 13.856], [9.182, 7.837, 17.035], [6.499, -0.044, 13.502], [4.686, 9.75, 14.163], [7.722, 8.568, 14.837], [2.609, 7.167, 15.656], [6.696, 7.905, 17.332], [7.657, 6.125, 15.762], [5.17, 2.266, 17.691], [4.37, 4.35, 15.421], [7.624, 4.304, 15.4], [4.114, 0.908, 13.993], [2.811, 5.173, 14.658], [1.084, 3.338, 13.496], [6.464, 6.072, 19.409], [6.059, 2.182, 13.668], [1.055, 8.825, 12.588], [2.958, 8.896, 14.264], [1.229, 4.216, 15.237], [4.008, 0.742, 17.476], [1.451, 0.608, 13.794]]}, "notes_on_the_results": {"known_limit": "Where our DFT code holds a lanthanide's 4f shell in the core, it uses pslibrary's PAW files with an added f projector. That projector was set by agreement with VASP, so a repeat in VASP isn't wholly independent. "}, "run_times": ["melt and quench of 2 cells with the learned potential PET-MAD, 64 runs (167 atoms): 2,082 to 5,155 s each on 4 vCPUs (AMD EPYC, Intel Xeon).", "r²SCAN relaxation in our DFT code, 128 runs (167 atoms): 120 to 1,335 s each on 16 vCPUs (AMD EPYC, Intel Xeon).", "HSE06 single point in our DFT code, 4 runs (167 atoms): 457 to 1,070 s each on 16 vCPUs (AMD EPYC, Intel Xeon)."]}